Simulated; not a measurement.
{"formula": "ReBrCl3", "space_group": "C2/m", "property": "electric field gradients and quadrupole couplings", "method": {"name": "r²SCAN+rVV10", "program": "dft", "known_error": "In our tests on 74 crystals, none a known magnet or with a U, 83 quadrupole couplings lay typically 10% from the measured ones, but small ones can be far off, and in four salts with nearly degenerate d orbitals Fe's Mössbauer splittings were mostly 1.6 to 3 times too large."}, "notes": ["The gradients are for atoms at rest. Vzz is the tensor's principal value of largest size. A coupling is the size of eQVzz/h, for the isotope's tabulated quadrupole moment Q (Stone, IAEA, INDC(NDS)-0833, 2021). A site's number counts its element's sites in the structure's order. The gradients are calculated with harder PAW data than usual, which can change the gradients at elements other than Re by about a tenth.", "Spin–orbit coupling is left out, which can move the gradients at and beside Re. In our tests it moved some heavy elements' by next to nothing, and Bi's in Bi₂Se₃ by over half.", "The gradients are those of the magnetic state, whose order, uneven filling of the orbitals or slight distortion can give a site a gradient or an asymmetry that the structure's symmetry forbids. Where it makes a site's atoms differ, the largest is given. An NQR line leaves out the hyperfine field of that order, which would split it.", "The remaining notes are on the crystal's structure and ground state.", "The crystal's structure is within 0.1 Å of space group Immm.", "Without a U, the gap in r²SCAN+rVV10 of a compound with moments on an open d shell can be several times too narrow.", "With spin–orbit coupling a gap in r²SCAN+rVV10 is usually too narrow, so it needn't be nearer the real one than the gap without.", "The magnetic orders were compared without spin–orbit coupling, which is strong on Re, and can change which is lowest.", "r²SCAN+rVV10 can choose the wrong magnetic order, or give one to a crystal that really has none."], "structure": {"cell": {"a": 12.011, "b": 6.563, "c": 7.945, "beta": 130.86}, "sites": [["Re", "4g", 0, 0.203, 0], ["Br", "4i", 0.3111, 0, 0.8162], ["Cl", "4i", 0.2121, 0, 0.2067], ["Cl", "8j", 0.0035, 0.2352, 0.2915]], "relaxed_in": "r²SCAN+rVV10", "starting_structure": "a calculated one, made by putting other elements into a structure from the Materials Project or the Crystallography Open Database and relaxing it with the learned potential PET-OMat"}, "values": {"sites": {"Re": {"Vzz_1e21_V_per_m2": -36.1, "asymmetry": 0.17, "Vzz_axis": "along c (towards a neighbouring Cl)", "isotope": "187Re", "quadrupole_coupling_size_MHz": 1693, "highest_NQR_line_MHz": 505}, "Br": {"Vzz_1e21_V_per_m2": -46.2, "asymmetry": 0.33, "isotope": "79Br", "quadrupole_coupling_size_MHz": 345, "highest_NQR_line_MHz": 175}, "Cl1": {"Vzz_1e21_V_per_m2": -21.8, "asymmetry": 0.05, "isotope": "35Cl", "quadrupole_coupling_size_MHz": 43.0, "highest_NQR_line_MHz": 21.5}, "Cl2": {"Vzz_1e21_V_per_m2": 14.0, "asymmetry": 0.01, "isotope": "35Cl", "quadrupole_coupling_size_MHz": 27.7, "highest_NQR_line_MHz": 13.9}}}, "ground_state": {"method": "r²SCAN+rVV10", "program": "dft", "energy_above_hull_meV_per_atom": 4, "magnetic_order": "antiferromagnetic"}, "notes_on_the_results": {"notes": ["By Löwdin's projections, Re's d orbitals hold 5.50 electrons, and dxy + dx²−y² − (dxz + dyz)/2 − dz² is −0.14, with z along the axis of Vzz. These counts move charge from anions to cations, so they compare only between sites with like neighbours, and to about 0.03 electron. A positive imbalance makes Vzz more positive, but uneven p orbitals, which aren't counted, often outweigh it."]}, "run_times": {"this_property": ["r²SCAN+rVV10 single point with electric field gradients (20 atoms, 96 k-points, spin-polarised, 800 eV cutoff): 94 s on 16 vCPUs (Intel Xeon).", "r²SCAN+rVV10 single point (20 atoms, 96 k-points, spin-polarised): 59 s on 16 vCPUs (Intel Xeon).", "Together these used 41 vCPU-minutes."]}}